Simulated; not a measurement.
{"formula": "Y5Sb4Te", "space_group": "Immm", "property": "electric field gradients and quadrupole couplings", "method": {"name": "r²SCAN+rVV10", "program": "dft", "known_error": "In our tests on 74 crystals, 83 quadrupole couplings of various elements lay typically 10% from the measured ones, and within 25% four times in five, though small ones can be far off."}, "notes": ["The gradients are for atoms at rest. Vzz is the tensor's principal value of largest size. A coupling is the size of eQVzz/h, for the isotope's tabulated quadrupole moment Q (Stone, IAEA, INDC(NDS)-0833, 2021). A site's number counts its element's sites in the structure's order.", "Spin–orbit coupling is left out, which can move the gradients at and beside Sb and Te. In our tests it moved some heavy elements' by next to nothing, and Bi's in Bi₂Se₃ by over half."], "caution": "Some of these results are doubtful; see the notes after them.", "values": {"sites": {"Y1": {"Vzz_1e21_V_per_m2": 4.69, "asymmetry": 0.03}, "Y2": {"Vzz_1e21_V_per_m2": -0.18, "asymmetry": 0.36}, "Y3": {"Vzz_1e21_V_per_m2": -2.12, "asymmetry": 0.28}, "Sb1": {"Vzz_1e21_V_per_m2": 0.79, "asymmetry": 0.61, "Vzz_axis": "along b (towards a neighbouring Y)", "isotope": "121Sb", "quadrupole_coupling_size_MHz": 10.4, "highest_NQR_line_MHz": 2.92}, "Sb2": {"Vzz_1e21_V_per_m2": 1.33, "asymmetry": 0.73, "Vzz_axis": "along b (towards a neighbouring Y)", "isotope": "121Sb", "quadrupole_coupling_size_MHz": 17.5, "highest_NQR_line_MHz": 4.83}, "Te": {"Vzz_1e21_V_per_m2": -2.94, "asymmetry": 0.58}}}, "structure": {"cell": {"a": 4.369, "b": 6.173, "c": 21.838}, "sites": [["Y", "2a", 0, 0, 0], ["Y", "4i", 0, 0, 0.1994], ["Y", "4i", 0, 0, 0.3955], ["Sb", "4j", 0.5, 0, 0.0989], ["Sb", "4j", 0.5, 0, 0.2993], ["Te", "2d", 0.5, 0, 0.5]], "relaxed_in": "r²SCAN+rVV10", "starting_structure": "a calculated one from the Alexandria database"}, "ground_state": {"method": "r²SCAN+rVV10", "program": "dft", "energy_above_hull_meV_per_atom": 3, "magnetic_order": "none"}, "notes_on_the_results": {"notes": ["At Sb1, a coarser mesh of k-points changes the gradient by 7%.", "By Löwdin's projections, Sb1's p orbital along the axis of Vzz holds 1.35 electrons, and the two across it 1.34 each on average; Sb2's p orbital along the axis of Vzz holds 1.33 electrons, and the two across it 1.34 each on average. These counts move charge from anions to cations, so they compare only between sites with like neighbours, and to about 0.03 electron. In our tests an imbalance of under 0.2 electron followed the gradient poorly.", "At Y1, Y2, Y3 and Te, a coarser mesh of k-points may change the gradient by up to a quarter, or by 0.04 × 10²¹ V/m² where it is small."]}, "run_times": {"this_property": ["r²SCAN+rVV10 single point with electric field gradients, 2 runs (10 atoms): 16 s (675 k-points) and 32 s (1,620 k-points) on 16 vCPUs (AMD EPYC).", "r²SCAN+rVV10 single point (10 atoms, 336 k-points): 23 s on 16 vCPUs (AMD EPYC).", "Together these used 19 vCPU-minutes."]}}